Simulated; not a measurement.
{"material": "amorphous SiO₂/largely crystalline HfO₂ with an oxide layer of 75% Sm and 25% Ta", "family": "dipole layers between amorphous silica and largely crystalline hafnia", "design": {"dopant": "Sm", "codopant": "Ta", "share": 25}, "added_cations_1e14_per_cm2": {"Sm": 5.44, "Ta": 1.81}, "method": "Learned potentials made this structure. NEP89 quenched the two films, and PET-MAD relaxed them, and then, with every mass set to 25 u, melted the middle of the stack at 5000 K, held it at 3200 K for 4.5 ps, cooled it to 1400 K in 9 ps and then to 100 K, and relaxed it. r²SCAN in our DFT code at 500 eV (PAW, Γ point, dipole correction) then relaxed it for up to 12 steps, towards 0.12 eV/Å. Atoms tagged 0 stayed where the potentials put them, and those tagged 2 moved as one body. The undoped stacks' and crystalline oxides' values were calculated beforehand in our DFT code, with the same PAW files. A threshold shift is the vacuum step of a blank, which is the same stack with a layer of HfO₂, less this stack's. The learned potential is poor for open 4f shells, so it melted Y in place of Sm, and only the DFT relaxation tells the two apart. There Sm is trivalent, with its 4f electrons held in the core, so their levels are left out of the gap.", "check_against_measurements": "This method missed its check: for six elements, differences between mean shifts were 0.32 V off, where 0.25 was allowed and predicting no change gives 0.44. That supports a large change's direction, and not its size. The other quantities are unchecked. No measured shift was compared for Sm.", "limits": "There is no silicon channel, gate metal or fixed charge, and the layer was put at the interface by hand. The potentials have no explicit long-range electrostatics. PET-MAD's energies favour large dipoles more than r²SCAN's do, so it probably exaggerates differences between layers. The slab's free faces can set its gap. The melt's height is fixed by an assumed volume for each oxide, which the added thickness mostly repeats.", "note": "This is one small glass. Its step scatters from glass to glass by 0.6 to 1.2 V, depending on the layer, so only the mean of many is a prediction. A state's shares are as our DFT code divides it among the atoms, and another division would give other shares.", "caution": "Some of these results are doubtful; see the notes after them.", "zero_of_the_shifts": "The blank only adds HfO₂ to HfO₂, which should shift nothing, yet its vacuum step lies 0.26 ± 0.05 V from that of the stack with no layer, for an unknown cause. So the zero of these shifts is unsure by about that much, and those from the blank were mostly more negative than the measured ones.", "threshold_shift_of_all_cells_V": {"mean": -0.351, "standard_error": 0.07, "cells": 128, "mean_from_the_stack_with_no_layer": -0.087}, "r2SCAN": {"vacuum_step_hafnia_less_silica_eV": -1.448, "slab_gap_eV": 4.398, "highest_filled_state_shares": {"Si": 0.0, "O": 0.95, "Hf": 0.04, "Sm": 0.0, "Ta": 0.0}, "lowest_empty_state_shares": {"Si": 0.02, "O": 0.43, "Hf": 0.05, "Sm": 0.08, "Ta": 0.42}, "threshold_shift_V": -0.857, "largest_force_left_eV_per_angstrom": 0.327, "dopants": {"Sm": {"effective_coordination_number": 5.62, "oxygen_bond_angstrom": 2.326, "share_of_its_oxygens_on_Si": 0.42, "share_of_its_oxygens_on_Hf": 0.61}, "Ta": {"effective_coordination_number": 5.16, "oxygen_bond_angstrom": 1.941, "share_of_its_oxygens_on_Si": 0.55, "share_of_its_oxygens_on_Hf": 0.36}}, "Si_O_Si_bridges": 42, "oxygens_on_one_Si": 13, "O_O_bonds": 0}, "structure_from_the_learned_potentials": {"cell_angstrom": [10.5, 10.5, 29.0], "elements": "Si O Si Si Si O O Si O O Si O O O O O Si O Si O O O O Si O Si Si O O O O Si O O O Si Si Si O O O Si Si Si Si O Si O O O O O O Si O O Si O O O O O O O O O Si O O Si O O Hf Hf O O O O Hf O Hf O O O O O O O Hf O O O O Hf Hf O O O Hf Hf O O Hf Hf O O O Hf O O O O O O O Hf Hf O Hf O O O O O O O O Hf O Hf O Hf Hf O O Hf O Hf O Hf O Hf Hf O Sm O Sm O Sm O O O Ta O O Sm O Sm Ta O O O Sm O O O", "tags": "0001010000011000011101010110001101000011101101101010110000110100111010112122212111221112112122221221222122112211222122111122111212112112212211111111111111111111111111", "positions_angstrom": [[4.517, 4.554, 6.132], [3.075, 4.313, 6.826], [4.161, 9.939, 6.15], [7.663, 8.582, 15.14], [8.043, 7.101, 6.215], [4.342, 0.806, 10.143], [4.951, 3.144, 5.476], [3.866, 0.668, 8.63], [1.1, 3.578, 8.492], [8.564, 9.489, 8.581], [5.426, 1.963, 6.493], [9.55, 0.64, 13.348], [8.361, 3.862, 12.777], [9.339, 2.092, 8.221], [1.422, 2.11, 6.385], [8.844, 5.83, 5.619], [1.598, 0.598, 6.966], [6.936, 8.915, 13.713], [1.964, 2.834, 12.985], [6.842, 0.22, 10.198], [9.036, 8.365, 6.277], [6.488, 7.429, 11.694], [6.899, 2.22, 7.058], [7.701, 8.17, 12.449], [2.257, 0.732, 8.444], [6.488, 5.98, 11.0], [8.356, 10.162, 10.105], [7.51, 6.721, 7.713], [4.508, 1.939, 7.847], [8.569, 0.456, 6.324], [0.708, 2.294, 12.124], [10.404, 0.883, 11.925], [5.689, 4.797, 7.239], [4.009, 0.439, 14.912], [2.621, 10.382, 5.93], [6.006, 6.187, 8.012], [9.541, 4.578, 6.334], [8.461, 1.982, 6.839], [1.711, 2.72, 14.591], [5.741, 6.03, 9.584], [0.895, 10.143, 11.84], [9.264, 9.726, 7.114], [1.112, 5.605, 13.151], [4.441, 1.15, 13.522], [1.624, 3.633, 6.939], [6.852, 9.309, 16.335], [9.198, 0.592, 14.995], [5.227, 0.574, 5.678], [1.649, 9.384, 14.843], [0.638, 4.596, 6.075], [1.685, 7.115, 13.38], [5.017, 7.252, 7.291], [10.447, 0.992, 15.874], [5.677, 0.946, 11.069], [9.304, 4.631, 7.968], [4.519, 5.859, 5.141], [5.155, 7.275, 5.664], [0.322, 10.137, 7.158], [8.043, 5.554, 10.816], [3.287, 1.964, 12.715], [6.736, 7.377, 5.28], [9.394, 0.824, 10.632], [4.384, 8.617, 5.243], [4.37, 9.854, 7.789], [8.482, 9.047, 11.301], [9.683, 3.618, 10.402], [9.144, 4.623, 11.543], [8.979, 3.137, 5.817], [5.181, 0.19, 12.448], [10.008, 3.449, 8.853], [6.286, 4.667, 14.733], [8.92, 7.432, 13.195], [3.72, 2.569, 22.338], [2.012, 6.067, 19.727], [8.963, 1.158, 21.853], [3.722, 1.197, 23.813], [1.973, 3.687, 22.036], [9.005, 9.872, 18.184], [0.221, 2.573, 22.334], [7.14, 2.213, 20.211], [5.443, 0.851, 19.751], [3.13, 5.692, 15.539], [5.468, 1.159, 21.852], [3.718, 6.457, 23.784], [2.061, 7.424, 18.294], [0.368, 7.518, 16.456], [7.193, 10.23, 19.895], [1.975, 8.944, 22.024], [5.481, 6.113, 19.732], [9.039, 2.193, 18.318], [7.22, 4.018, 23.857], [0.24, 2.207, 20.243], [3.717, 4.015, 23.859], [0.223, 7.827, 22.305], [5.468, 5.165, 23.422], [8.969, 3.684, 22.042], [7.82, 1.292, 15.391], [3.726, 9.253, 23.843], [8.973, 10.403, 23.43], [2.133, 7.604, 15.505], [5.468, 3.685, 22.047], [0.222, 4.017, 23.851], [7.223, 7.824, 22.309], [3.761, 3.441, 18.438], [0.22, 6.457, 23.776], [5.466, 6.412, 21.83], [3.664, 10.202, 19.905], [8.916, 6.135, 19.722], [5.478, 8.942, 22.027], [1.972, 6.417, 21.826], [5.392, 10.014, 18.123], [5.59, 7.391, 18.146], [7.218, 1.199, 23.814], [0.224, 9.255, 23.843], [0.222, 1.198, 23.804], [0.186, 8.647, 18.365], [3.724, 7.825, 22.306], [7.218, 6.457, 23.785], [9.006, 0.798, 19.741], [3.809, 7.515, 20.138], [8.944, 4.824, 18.058], [5.445, 2.088, 18.046], [8.964, 6.414, 21.827], [7.227, 9.254, 23.848], [7.177, 5.029, 19.96], [3.739, 4.958, 19.898], [0.165, 7.513, 20.088], [1.972, 5.165, 23.415], [0.206, 3.886, 16.547], [7.218, 2.571, 22.34], [0.287, 10.163, 19.868], [7.229, 8.824, 18.424], [8.97, 5.165, 23.417], [0.244, 4.981, 19.86], [7.234, 7.56, 20.15], [5.475, 10.403, 23.431], [1.976, 1.161, 21.851], [0.15, 3.434, 18.53], [8.973, 8.942, 22.025], [1.976, 10.403, 23.429], [6.164, 2.394, 11.593], [1.945, 0.792, 19.748], [3.745, 8.698, 18.402], [8.88, 7.393, 18.124], [0.167, 8.83, 13.289], [1.999, 9.914, 17.892], [7.225, 3.47, 18.452], [9.107, 9.388, 15.086], [9.426, 5.928, 16.184], [5.739, 4.975, 12.033], [5.537, 2.219, 14.135], [3.766, 2.26, 20.128], [6.487, 3.665, 13.166], [2.094, 4.672, 17.976], [5.349, 4.788, 17.904], [5.871, 0.799, 16.142], [3.855, 8.114, 16.355], [2.003, 0.758, 16.031], [1.981, 4.19, 15.922], [1.863, 2.106, 18.222], [2.183, 4.437, 12.733], [7.56, 7.017, 15.614], [5.337, 6.205, 16.136], [3.404, 3.034, 16.421], [0.619, 5.3, 14.676], [10.415, 5.473, 12.079]]}, "structure_after_r2SCAN": {"cell_angstrom": [10.5, 10.5, 29.0], "elements": "Si O Si Si Si O O Si O O Si O O O O O Si O Si O O O O Si O Si Si O O O O Si O O O Si Si Si O O O Si Si Si Si O Si O O O O O O Si O O Si O O O O O O O O O Si O O Si O O Hf Hf O O O O Hf O Hf O O O O O O O Hf O O O O Hf Hf O O O Hf Hf O O Hf Hf O O O Hf O O O O O O O Hf Hf O Hf O O O O O O O O Hf O Hf O Hf Hf O O Hf O Hf O Hf O Hf Hf O Sm O Sm O Sm O O O Ta O O Sm O Sm Ta O O O Sm O O O", "tags": "0001010000011000011101010110001101000011101101101010110000110100111010112122212111221112112122221221222122112211222122111122111212112112212211111111111111111111111111", "positions_angstrom": [[4.517, 4.554, 6.132], [3.075, 4.313, 6.826], [4.161, 9.939, 6.15], [7.984, 7.822, 14.895], [8.043, 7.101, 6.215], [4.278, 0.752, 10.145], [4.951, 3.144, 5.476], [3.866, 0.668, 8.63], [1.1, 3.578, 8.492], [8.564, 9.489, 8.581], [5.426, 1.963, 6.493], [9.643, 0.133, 13.358], [8.444, 3.613, 12.736], [9.339, 2.092, 8.221], [1.422, 2.11, 6.385], [8.844, 5.83, 5.619], [1.598, 0.598, 6.966], [6.853, 8.73, 13.927], [2.119, 2.29, 12.836], [6.799, 0.248, 9.861], [9.036, 8.365, 6.277], [6.228, 7.269, 11.787], [6.899, 2.22, 7.058], [7.372, 8.182, 12.446], [2.257, 0.732, 8.444], [6.444, 5.836, 11.074], [8.249, 10.098, 10.054], [7.51, 6.721, 7.713], [4.508, 1.939, 7.847], [8.569, 0.456, 6.324], [0.851, 1.709, 12.037], [10.401, 0.402, 11.905], [5.689, 4.797, 7.239], [4.189, -0.171, 14.619], [2.621, 10.382, 5.93], [6.006, 6.187, 8.012], [9.541, 4.578, 6.334], [8.461, 1.982, 6.839], [1.946, 2.163, 14.438], [5.804, 5.938, 9.597], [0.737, 9.578, 11.613], [9.264, 9.726, 7.114], [1.307, 5.065, 13.084], [4.667, 0.683, 13.355], [1.624, 3.633, 6.939], [7.222, 8.264, 16.335], [9.386, -0.037, 15.02], [5.227, 0.574, 5.678], [1.816, 8.734, 14.708], [0.638, 4.596, 6.075], [1.991, 6.514, 13.302], [5.017, 7.252, 7.291], [10.668, 0.42, 15.817], [5.705, 0.812, 10.888], [9.304, 4.631, 7.968], [4.519, 5.859, 5.141], [5.155, 7.275, 5.664], [0.322, 10.137, 7.158], [8.05, 5.527, 10.961], [3.502, 1.514, 12.567], [6.736, 7.377, 5.28], [9.317, 0.638, 10.704], [4.384, 8.617, 5.243], [4.37, 9.854, 7.789], [8.083, 8.981, 11.234], [9.745, 3.603, 10.415], [9.16, 4.53, 11.589], [8.979, 3.137, 5.817], [5.443, -0.161, 12.181], [10.008, 3.449, 8.853], [6.46, 4.019, 14.759], [8.592, 7.354, 13.169], [3.984, 1.575, 22.282], [2.286, 5.166, 19.658], [9.228, 0.164, 21.796], [3.986, 0.203, 23.756], [2.237, 2.693, 21.979], [9.285, 8.971, 18.158], [0.486, 1.579, 22.277], [7.39, 1.277, 20.103], [5.708, -0.049, 19.684], [3.362, 5.063, 15.444], [5.733, 0.165, 21.796], [3.982, 5.463, 23.727], [2.326, 6.579, 18.248], [0.637, 6.831, 16.378], [7.462, 9.301, 19.867], [2.24, 7.95, 21.968], [5.732, 5.158, 19.667], [9.366, 1.26, 18.26], [7.485, 3.024, 23.8], [0.522, 1.284, 20.179], [3.981, 3.021, 23.802], [0.488, 6.833, 22.248], [5.733, 4.171, 23.366], [9.233, 2.69, 21.985], [8.006, 0.601, 15.529], [3.991, 8.259, 23.786], [9.238, 9.409, 23.374], [2.372, 6.994, 15.408], [5.733, 2.691, 21.99], [0.487, 3.023, 23.794], [7.488, 6.83, 22.252], [4.008, 2.558, 18.372], [0.484, 5.463, 23.72], [5.73, 5.418, 21.774], [3.926, 9.286, 19.883], [9.171, 5.178, 19.667], [5.742, 7.948, 21.971], [2.237, 5.423, 21.77], [5.684, 9.102, 18.094], [5.8, 6.544, 18.156], [7.482, 0.205, 23.757], [0.489, 8.261, 23.786], [0.487, 0.204, 23.747], [0.466, 7.773, 18.358], [3.989, 6.831, 22.249], [7.482, 5.463, 23.728], [9.273, -0.122, 19.691], [4.05, 6.566, 20.095], [9.239, 3.904, 18.004], [5.571, 1.152, 17.946], [9.229, 5.42, 21.77], [7.492, 8.26, 23.791], [7.424, 4.072, 19.83], [3.993, 4.01, 19.882], [0.432, 6.567, 20.038], [2.236, 4.171, 23.358], [0.534, 3.125, 16.476], [7.482, 1.577, 22.283], [0.563, 9.247, 19.858], [7.516, 7.912, 18.402], [9.234, 4.171, 23.36], [0.532, 4.046, 19.793], [7.513, 6.593, 20.094], [5.74, 9.409, 23.375], [2.241, 0.167, 21.794], [0.407, 2.532, 18.443], [9.237, 7.948, 21.968], [2.24, 9.409, 23.372], [6.204, 2.234, 11.427], [2.208, -0.09, 19.685], [3.991, 7.85, 18.412], [9.154, 6.474, 18.07], [0.295, 8.159, 13.13], [2.244, 9.1, 17.879], [7.459, 2.504, 18.206], [9.357, 8.776, 15.049], [9.674, 5.127, 16.14], [5.798, 4.75, 12.095], [5.786, 1.705, 13.954], [4.016, 1.332, 20.08], [6.576, 3.293, 13.067], [2.42, 3.903, 17.892], [5.552, 3.95, 17.832], [6.058, -0.328, 15.978], [4.083, 7.55, 16.28], [2.258, 0.087, 15.978], [2.283, 3.518, 15.856], [2.16, 1.299, 18.182], [2.212, 3.883, 12.455], [7.898, 6.214, 15.28], [5.582, 5.609, 16.077], [3.624, 2.269, 16.306], [0.891, 4.654, 14.594], [10.436, 5.353, 12.22]]}, "notes_on_the_results": {"known_limit": "Where our DFT code holds a lanthanide's 4f shell in the core, it uses pslibrary's PAW files with an added f projector. That projector was set by agreement with VASP, so a repeat in VASP isn't wholly independent. "}, "run_times": ["melt and quench of 2 cells with the learned potential PET-MAD, 64 runs (166 atoms): 3,091 to 5,809 s each on 4 vCPUs (AMD EPYC, Intel Xeon).", "r²SCAN relaxation in our DFT code, 128 runs (166 atoms): 147 to 1,119 s each on 16 vCPUs (AMD EPYC, Intel Xeon).", "HSE06 single point in our DFT code, 4 runs (166 atoms): 480 to 665 s each on 16 vCPUs (AMD EPYC)."]}